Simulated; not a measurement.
{"formula": "NaLi3Ge2", "space_group": "Pnma", "property": "surface energy and work function", "of": {"face": "(1 0 1)", "termination": "Li, with Ge at 0.48 Å beneath it as cut"}, "method": {"name": "r²SCAN on a slab", "program": "dft", "known_error": "In our r²SCAN tests, work functions were 0.2 eV too low on average and up to 0.7 (37 faces of 16 crystals), and five elements' mean surface energies within 21% of measurement; compounds' are untested."}, "notes": ["The surface stress is rough: in our test on one face of a metal, it went from 0.8 to 1.9 N/m with the mesh and the thickness.", "The cut isn't flat, but goes round some atoms.", "The slab is bare and stoichiometric. A learned potential (PET-OMat) chose its cut and starting positions, from which r²SCAN relaxed it. A reconstruction may have been missed, and no other thickness was tried."], "structure": {"cell": {"a": 12.657, "b": 4.435, "c": 7.746}, "sites": [["Na", "4c", 0.0047, 0.25, 0.173], ["Li", "4c", 0.0644, 0.25, 0.5741], ["Li", "4c", 0.252, 0.25, 0.2276], ["Li", "4c", 0.2813, 0.25, 0.5631], ["Ge", "4c", 0.1652, 0.25, 0.8823], ["Ge", "4c", 0.3529, 0.25, 0.904]], "relaxed_in": "r²SCAN", "starting_structure": "a calculated one from the Materials Cloud three-dimensional crystals database, as copied in the data set Massive Atomic Diversity", "slab": {"atoms": 48, "thickness_A": 13.2, "surface_cell": {"a": 4.44, "b": 14.84, "gamma": 90.0}}}, "values": {"surface_energy_J_per_m2": 0.55, "work_function_eV": 2.9, "tensile_surface_stress_averaged_over_directions_N_per_m": 0.5, "outer_atoms_move_out_from_slab_middle_A": {"Li": -0.2}}, "ground_state": {"method": "r²SCAN", "program": "dft", "energy_above_hull_meV_per_atom": 0, "magnetic_order": "none"}, "notes_on_the_results": {"notes": ["The cut breaks 15.2 Li–Ge (2.71 to 2.89 Å), 9.1 Na–Ge (3.03 to 3.12 Å), 6.1 Li–Li (2.59 Å), 6.1 Na–Li (3.29 to 3.37 Å) and 6.1 Na–Na (3.48 Å) bonds per nm², besides 6.1 Na–Li (3.60 Å) contacts, for the two new faces together."]}, "run_times": {"this_property": ["The learned potential PET-OMat, first guess at the structure, which DFT may not use (24 atoms): 7 s on 4 vCPUs (Intel Xeon).", "The learned potential PET-OMat, screening and relaxations of candidate slabs, 4 runs: from 87 s (at most 112 atoms, 1 face) to 8.9 min (at most 112 atoms, 12 faces) on 16 vCPUs, summing to 16 min.", "r²SCAN relaxation in a fixed cell, 4 runs (cell with vacuum): from 16 s (24 atoms, 45 k-points, 4 steps) to 4.3 min (96 atoms, 15 k-points, 9 steps) on 16 vCPUs (AMD EPYC), summing to 6.2 min.", "r²SCAN single point, 8 runs: from 20 s (24 atoms, 91 k-points, cell with vacuum) to 3.4 min (96 atoms, 35 k-points, cell with vacuum) on 16 vCPUs (AMD EPYC), summing to 8.7 min.", "Together these used 8.3 vCPU-hours.", "These runs were for 4 cuts of its faces together."]}}